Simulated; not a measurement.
{"material": "amorphous Si₆₈Mg₃₂ oxide", "nominal_atomic_percent": {"Mg": 11.94, "O": 62.69, "Si": 25.37}, "how_its_cells_were_made": "The learned potential PET-MAD-S 1.6 cooled 6 melts of about 100 atoms (starting temperature 3700 to 4300 K) at 82 to 95 K/ps, with its pressure corrected to DFT's, to 45% of their starting temperature, and then to 300 K in a few ps. VASP, in r²SCAN+rVV10 without spin, then relaxed each glass's atoms and volume at 0 K. Springs kept the hot anions from pairing. So fast a quench leaves more disorder than a real glass has, and the composition may really crystallise or unmix.", "cells": 6, "density": {"method": "The volume that VASP's r²SCAN+rVV10 gave after the learned potential's quench.", "known_error": "It was 4% from the measured density (root mean square) in 45 oxide glasses and dense films.", "g_per_cm3": 2.53}, "thermal_conductivity": {"method": "Calculated by the harmonic theory of Allen and Feldman, in r²SCAN+rVV10 without spin, by our plane-wave PAW DFT code. That relaxed each cell's atoms again at its volume, to 0.003 eV/Å, and found its force constants by perturbation theory, at 500 eV and Γ. They were interpolated to 4×4×4 wavevectors, with the long-ranged forces of the Born charges. A mode's diffusivity sums its couplings to the others by the heat flux, and we gave that sum's delta function a Gaussian's standard deviation of 1.4 to 1.5 meV, which is four spacings of the lower half of the modes. The modes have Bose–Einstein statistics, and the structure is frozen at every temperature. Anharmonicity, the long free paths of sound waves, any electrons' heat and a film's interfaces are left out.", "known_error": "It usually reads low, and it failed its check on films. For about 55 bulk oxide glasses at room temperature, it gave a median 0.8 of the measured value, and 0.65 to 1.1 for eight in ten. About a quarter of those were measured as diffusivities, which we multiplied by our own heat capacities. For 19 oxide and nitride films the median was 0.8 too, but that range was 0.5 to 1.6, and it predicted the changes between one laboratory's films no better than assuming none. In–Zn and In–Ga–Zn oxides read 0.45 to 0.75, and no oxide of Hf or Zr could be checked. Other temperatures are nearly unchecked, and the cold values can be much lower still, as Si₃N₄'s was at 100 K.", "numerical_tests": "In tests on three to fourteen oxide cells each, other k-points, a higher cutoff or HSE06 moved the value at 300 K by under 2%. Twice the atoms moved Al₂O₃'s by 2%, and SiO₂'s by −1 ± 8%. VASP's force constants, with our own sum, agreed within 3% in two cells.", "cautions": ["Some of these results are doubtful; see the notes after them."], "at_300_k_w_per_m_k": 1.02, "its_standard_error_over_the_cells": 0.04, "by_cell_at_300_k_w_per_m_k": {"1": 1.06, "2": 1.05, "3": 1.1, "4": 0.86, "5": 1.08, "6": 0.95}, "thermal_diffusivity_at_300_k_mm2_per_s": 0.515, "by_temperature_w_per_m_k": {"100 K": 0.494, "150 K": 0.7, "200 K": 0.842, "250 K": 0.942, "300 K": 1.02, "400 K": 1.11, "500 K": 1.17, "600 K": 1.21}, "notes_on_the_results": {"cautions": ["In cell 3, some interpolated modes away from Γ are imaginary, and are left out."]}}, "minimum_thermal_conductivity": {"method": "Cahill and Pohl's formula, for comparison, with the speeds of sound from Voigt's averages of VASP's r²SCAN+rVV10 elastic constants. For those a learned potential proposed how the ions follow a strain.", "known_error": "For about 75 oxides and nitrides, the value at 300 K was a median 1.0 times the measured one, and 0.7 to 1.6 for eight in ten. Such cells' Young's moduli average about a fifth under the measured ones, so the speeds are probably a tenth low.", "longitudinal_and_transverse_speeds_km_per_s": [5.88, 3.48], "at_300_k_w_per_m_k": 1.1, "at_high_temperature_w_per_m_k": 1.3}, "thermodynamics": {"method": "Our harmonic sums over the same r²SCAN+rVV10 modes of our DFT code, at constant volume.", "known_error": "They weren't checked against measurements. They leave out anharmonicity, expansion, the glass transition and the configurational entropy.", "heat_capacity_j_per_g_k": {"100 K": 0.276, "150 K": 0.441, "200 K": 0.577, "250 K": 0.688, "300 K": 0.779, "400 K": 0.913, "500 K": 1.0, "600 K": 1.06}, "vibrational_entropy_at_300_k_j_per_k_and_mole_of_atoms": 14.8, "zero_point_energy_mev_per_atom": 96.6}, "vibrations": {"method": "Our sums over the same harmonic r²SCAN+rVV10 modes and Allen–Feldman diffusivities of our DFT code, with the cells pooled. A participation ratio is 1 where all atoms share a mode's energy equally.", "known_error": "They weren't checked against measurements. In four cells of various glasses, VASP's wavenumbers agreed within about 5 cm⁻¹ (root mean square). So small a cell describes the lowest band poorly, and overstates a localised mode's participation ratio.", "columns": ["per cent of the modes", "their mean diffusivity in mm²/s", "per cent of the conductivity at 300 K", "their mean participation ratio at Γ", "per cent of the infrared intensity at Γ, by the Born charges of every cell"], "by_wavenumber_per_cm": {"0 to 100": [5.4, 0.951, 15.8, 0.45, 0.3], "100 to 200": [12.7, 0.736, 27.8, 0.48, 1.3], "200 to 300": [13.4, 0.59, 21.8, 0.45, 3.2], "300 to 400": [13.6, 0.454, 15.3, 0.47, 5.8], "400 to 500": [12.9, 0.353, 9.8, 0.47, 11.3], "500 to 600": [8.3, 0.287, 4.3, 0.37, 7.0], "600 to 700": [4.9, 0.241, 1.7, 0.32, 3.5], "700 to 800": [5.4, 0.207, 1.3, 0.26, 4.7], "800 to 900": [3.5, 0.096, 0.3, 0.15, 6.3], "900 to 1000": [6.0, 0.121, 0.5, 0.12, 20.0], "1000 to 1100": [7.4, 0.195, 0.7, 0.19, 22.3], "1100 to 1200": [5.3, 0.25, 0.5, 0.16, 12.0], "1200 to 1300": [1.3, 0.205, 0.1, 0.06, 2.4]}}, "dielectric_response": {"method": "Perturbation theory in r²SCAN+rVV10 by our DFT code, on a shifted 2×2×2 mesh, with the ions' part from the harmonic modes at Γ. One soft mode can dominate that part in a cell, so these are medians over every cell.", "known_error": "These weren't themselves checked against measurements. In 356 oxide cells both constants were a median 2% above those of a method in VASP, whose static constant erred by about 25% against measured oxides. That one was 1.6 to 1.8 times too high for five of nine films with much La or Zr, and only 0.4 to 0.6 of the four highest measured constants, those of Nb₂O₅, SrTa₂O₆, LaLuO₃ and a bismuth borate.", "electronic_dielectric_constant": 2.41, "static_dielectric_constant": 5.99, "mean_born_charges_e": {"Mg": 2.03, "O": -1.67, "Si": 3.16}}, "run_times": ["r²SCAN+rVV10 relaxation, perturbation theory with a field and Allen–Feldman sums in our DFT code, 6 runs (99 to 102 atoms): 370 to 543 s each on 16 vCPUs (AMD EPYC)."]}